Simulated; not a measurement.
{"formula": "NiRhP", "space_group": "P4/nmm", "property": "dilute substitutional solute", "of": {"solute": "Al"}, "method": {"name": "r²SCAN supercell, relaxed in a fixed cell and corrected for its strain", "program": "dft", "known_error": "In pure non-magnetic metals, plain r²SCAN missed 22 measured heats of solution by 0.13 eV on average and up to 0.5, 32 changes of volume by 0.6 Å³ and up to 3.8, with transition metals' the worst, and 18 bindings with a vacancy by 0.07 eV and up to 0.2, and all three heats at saturation were 0.3 to 0.7 eV too high; no compound was checked."}, "notes": ["One atom of Al took the place of one of P or Ni or Rh in a supercell of 60 atoms that repeats every 9.7 Å, and the atoms were relaxed in the fixed cell. Each of three unlike sites was calculated."], "structure": {"origin_choice": 2, "cell": {"a": 3.491, "c": 5.833}, "sites": [["Ni", "2a", 0.75, 0.25, 0], ["Rh", "2c", 0.25, 0.25, 0.3682], ["P", "2c", 0.25, 0.25, 0.753]], "relaxed_in": "r²SCAN", "starting_structure": "a calculated one from the Materials Project"}, "values": {"replaces": "P", "heat_of_solution_from_its_element_eV": -1.26, "chemical_potential_of_the_replaced_atom_for_that_heat_from_its_element_eV": -1.65, "heat_of_solution_at_saturation_eV": 0.65, "change_of_volume_Å3_per_solute_atom": 2.6}, "ground_state": {"method": "r²SCAN", "program": "dft", "energy_above_hull_meV_per_atom": 0, "magnetic_order": "none"}, "notes_on_the_results": {"notes": ["Its heat of solution on P is −1.26 eV, counted from fcc Al (space group Fm-3m), so dissolving it gives off heat. That is for the growth of the host that favours the solute most, with a chemical potential, counted from the element at 0 K, of −1.65 eV for P, in equilibrium with solid Rh₂P from the Materials Project and solid Ni₃P from the Materials Project. The heat would be 0.87 eV on Ni and 1.07 eV on Rh, in the growth that favours each. So those differences needn't be site preferences. The Al prefers the site of P to that of Ni by 2.64 eV where the host is grown poorest in P, and the site of P to that of Ni by 1.12 eV where it is poorest in Ni or Rh. At saturation the heat on P is 0.65 eV, with chemical potentials, counted from the elements at 0 K, of −1.88 eV for Al and −1.62 eV for P, in equilibrium with solid Rh₂P from the Materials Project, solid RhAl from the Materials Project and solid Ni₅AlP (structure by analogy). That heat depends on how stable solid Ni₅AlP really is, for which only a predicted structure was used. The higher the heat at saturation, the less dissolves.", "With the Al on P, relaxing moves the nearest atoms: 5 Rh by 0.01 to 0.16 Å outwards; 4 Ni by 0.07 Å outwards. The Al ends 0.06 Å off the site, and as nearest neighbours has 5 Rh at 2.35 to 2.57 Å and 4 Ni at 2.37 Å. By the cell's stress and the host's bulk modulus, each atom of Al would swell the crystal by 2.6 Å³, or 22% of a mean atom's volume. This state has no moments, and no run started with one on the solute.", "On Ni the Al would change the volume by +5.6 Å³, and has 4 Ni at 2.41 Å, 4 P at 2.43 Å and 4 Rh at 2.72 Å. On Rh it would change the volume by +5.2 Å³, and has 5 P at 2.49 to 2.64 Å, 4 Ni at 2.62 Å and 4 Rh at 2.76 Å.", "No site between the atoms was calculated. Each cell was relaxed again after the Al had been pushed 0.3 Å off its place, so that no symmetry could hold it. That gained no more than 0.02 eV. A lower form may still have been missed. Zero-point motion and the entropy of vibrations are left out."]}, "run_times": {"this_property": ["Choice of a supercell: 3 s on 16 vCPUs (AMD EPYC).", "r²SCAN single point, 3 runs (6 atoms, 1,920 k-points): 15 to 18 s each on 4 vCPUs (AMD EPYC), summing to 49 s.", "r²SCAN single point, 6 runs (60 atoms): from 44 s (3×3×3 k-mesh, spin-polarised) to 2.0 min (192 k-points) on 16 vCPUs (AMD EPYC), summing to 7.6 min.", "r²SCAN relaxation in a fixed cell, 9 runs (60 atoms, 3×3×3 k-mesh): from 25 s (4 steps) to 79 s (5 steps) on 16 vCPUs (AMD EPYC), summing to 7.2 min.", "Together these used 4.0 vCPU-hours.", "Its runs, timed or not, include those on the perfect crystal, but not any shared ones behind its elements' energies and its competing phases."]}}